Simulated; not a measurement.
{"formula": "V3Fe2Al2", "space_group": "R-3m", "property": "plasma frequency and Fermi velocity", "method": {"name": "r²SCAN", "program": "The DFT code and BoltzTraP2 26.3.1", "known_error": "In our tests on 28 metals, its plasma frequencies missed the measured ones by 13% in the median and were mostly too high, most of all in the magnets Fe and FeSn, at 1.7 and 2.6 times the measured."}, "notes": ["BoltzTraP2 interpolated the bands from 338 irreducible k-points. The sums over the Fermi surface are at 300 K, without spin–orbit coupling. The plasma frequency is Drude's, unscreened. All electrons are taken to have one mean free path λ, which isn't calculated. Correlations that make electrons heavier are left out.", "These are the figures of the magnetic order that is given, and can change much with that order.", "The remaining notes are on the crystal's structure and ground state.", "r²SCAN puts the magnetic metals Cr, Fe and Co too low in energy beside many of their compounds, so one that has been made can seem unstable, most of all where that element is among its competing phases.", "r²SCAN can give a metal moments that are too large, or that the real one lacks, and can choose the wrong order."], "values": {"plasma_frequency_eV": 1.71, "rms_fermi_velocity_1e5_m_per_s": 1.87, "resistivity_times_mean_free_path_1e-16_ohm_m2": 34.2, "lowest_plasma_frequency_eV": 0.87, "highest_plasma_frequency_eV": 2.01, "resistivity_times_mean_free_path_along_best_axis_1e-16_ohm_m2": 25.2, "resistivity_times_mean_free_path_along_worst_axis_1e-16_ohm_m2": 120}, "structure": {"cell": {"a": 4.182, "c": 17.776}, "sites": [["V", "3a", 0, 0, 0], ["V", "6c", 0, 0, 0.1504], ["Fe", "6c", 0, 0, 0.284], ["Al", "6c", 0, 0, 0.4236]], "relaxed_in": "r²SCAN", "starting_structure": "a calculated one from the Alexandria database"}, "ground_state": {"method": "r²SCAN", "program": "dft", "energy_above_hull_meV_per_atom": 32, "magnetic_order": "antiferromagnetic"}, "notes_on_the_results": {"notes": ["The plasma frequency is 2.01 eV in the ab plane and 0.87 along c, with a root mean square of 1.71. On their own k-mesh, these sums have 0.41 states per eV and atom at the Fermi level.", "The resistivity times λ is 25.2 × 10⁻¹⁶ Ω m² in the ab plane and 120 along c, with a harmonic mean of 34.2."]}, "run_times": {"this_property": ["r²SCAN single point with band energies, 5 runs (14 atoms, 675 k-points, spin-polarised): from 15 s (bands at 49 k-points) to 51 s (bands at 320 k-points) on 16 vCPUs, summing to 2.8 min.", "BoltzTraP2, band interpolation and Boltzmann transport, 3 runs (14 atoms, 14 bands): from 5 s (338 irreducible k-points) to 6 s (130 irreducible k-points) on 4 vCPUs (AMD EPYC), summing to 17 s.", "Together these used 46 vCPU-minutes."]}}